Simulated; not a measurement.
{"formula": "C8H14CuN4O8", "space_group": "P2_1/c", "property": "relaxed structure and formation energy", "method": {"name": "r²SCAN+rVV10", "program": "dft", "known_error": "On molecular and organic crystals with hydrogen in our tests, none with a Hubbard U, it put 14 formation energies 0.1 eV per atom below their measured enthalpies, and made volumes 5% too small, on average. Its competing phases and elements may have used any of our builds. Put on one zero, their energies agreed within 0.13 meV per atom in nine of ten, but about one magnetic run in fifty ended in another state."}, "notes": ["The hull is built from a list of measured and predicted phases of these elements, in the same method. Most of those were relaxed by a learned potential and then loosely by DFT, which in a few left the potential's cell as it was.", "In our tests the cohesive energies of 22 transition metals missed by 0.4 eV per atom on average, and a compound carries its elements' errors in proportion.", "The formation energy leaves out zero-point energy, which matters with so much hydrogen, and in our tests those of compounds rich in N–H bonds lay 0.06 to 0.19 eV per atom below their measured enthalpies.", "The cohesive energy is relative to free atoms, and not to free molecules.", "An organic compound can lie far above the hull and still keep, since its bonds change only over high barriers.", "The groups are judged by their atoms' distances, and leave out bonds to metals.", "A label such as C1 counts that element's sites, in the structure's order.", "The formation energy is relative to fcc Cu, graphite, O₂ molecules, N₂ molecules and H₂ molecules.", "Our list of phases has no other structure of this formula, so none was compared.", "r²SCAN binds monovalent Cu in oxides too weakly against divalent Cu and the metal, by about 0.1 eV for each Cu atom in our test against measurement. So it makes Cu₂O unstable against CuO and Cu, though the real one is stable.", "Without a U, the gap in r²SCAN+rVV10 of a compound with moments on an open d shell can be several times too narrow.", "r²SCAN+rVV10 can choose the wrong magnetic order, or give one to a crystal that really has none."], "caution": "Some of these results are doubtful; see the notes after them.", "structure": {"cell": {"a": 6.369, "b": 21.436, "c": 4.802, "beta": 108.12}, "sites": [["Cu", "2a", 0, 0, 0], ["C", "4e", 0.0794, 0.1777, 0.363], ["C", "4e", 0.216, 0.1145, 0.103], ["C", "4e", 0.2341, 0.1752, 0.2148], ["C", "4e", 0.325, 0.0794, 0.9226], ["O", "4e", 0.2516, 0.0237, 0.8574], ["O", "4e", 0.2616, 0.5516, 0.9184], ["O", "4e", 0.3405, 0.7202, 0.688], ["O", "4e", 0.4749, 0.1031, 0.8428], ["N", "4e", 0.0204, 0.6216, 0.1644], ["N", "4e", 0.0613, 0.0828, 0.1796], ["H", "4e", 0.0314, 0.2148, 0.4823], ["H", "4e", 0.1337, 0.6039, 0.068], ["H", "4e", 0.309, 0.5211, 0.0772], ["H", "4e", 0.3464, 0.2114, 0.1956], ["H", "4e", 0.3369, 0.7417, 0.5059], ["H", "4e", 0.3841, 0.5646, 0.8462], ["H", "4e", 0.4119, 0.6802, 0.6806]], "relaxed_in": "r²SCAN+rVV10", "before_relaxation": {"source": "a measured one from the Crystallography Open Database", "space_group": "P2_1/c", "cell": {"a": 6.478, "b": 21.576, "c": 4.894, "beta": 105.86}, "sites": [["Cu", "2a", 0, 0, 0], ["C", "4e", 0.0818, 0.1767, 0.3637], ["C", "4e", 0.211, 0.1142, 0.0975], ["C", "4e", 0.2309, 0.174, 0.2127], ["C", "4e", 0.3185, 0.0791, 0.9142], ["O", "4e", 0.2438, 0.0243, 0.848], ["O", "4e", 0.2545, 0.5497, 0.9047], ["O", "4e", 0.3369, 0.7195, 0.7052], ["O", "4e", 0.467, 0.1027, 0.8359], ["N", "4e", 0.0203, 0.6216, 0.1624], ["N", "4e", 0.0584, 0.083, 0.1769], ["H", "4e", 0.0548, 0.2114, 0.4687], ["H", "4e", 0.1239, 0.6123, 0.0847], ["H", "4e", 0.292, 0.5252, 0.036], ["H", "4e", 0.3268, 0.2058, 0.1909], ["H", "4e", 0.333, 0.7379, 0.554], ["H", "4e", 0.36, 0.5615, 0.853], ["H", "4e", 0.398, 0.6868, 0.701]]}}, "values": {"formation_energy_eV_per_atom": -0.577, "energy_above_hull_meV_per_atom": 171, "cohesive_energy_eV_per_atom": 4.59, "band_gap_eV": 1.71, "gap_is_direct": true, "least_direct_gap_eV": 1.71, "density_g_per_cm3": 1.91, "volume_Å3_per_atom": 8.9, "magnetic_order": "ferromagnetic", "kind_of_order_is_decided_in_this_method": false, "net_moment_μB_per_formula_unit": 1.0, "covalent_groups_of_non_metals_per_formula_unit": {"C4H3N2O2": 2, "H2O": 4}, "dimensions_of_bonding": 0, "is_polar": false, "nearest_neighbours_Å": {"O–H": 0.97, "N–H": 1.04, "C–H": 1.08, "C–O": 1.24, "N–N": 1.33, "C–N": 1.34, "Cu–N": 1.96}, "neighbours": {"Cu": "2 N at 1.96 Å and 4 O (2 at 1.99 and 2 at 2.44 Å) [CuN₂O₄ octahedron, uneven bonds, angles 81 to 99°]", "C1": "1 H at 1.08 Å, 1 N at 1.35 Å and 1 C at 1.38 Å (N–C–C 108°)", "C2": "1 N at 1.34 Å and 2 C at 1.40 and 1.47 Å", "C3": "1 H at 1.08 Å and 2 C at 1.38 and 1.40 Å (C–C–C 104°)", "C4": "2 O at 1.24 and 1.28 Å (124° apart) and 1 C at 1.47 Å", "O1": "1 C at 1.28 Å and 1 Cu at 1.99 Å (C–O–Cu 115°)", "O2": "2 H at 0.98 and 0.99 Å (112° apart) and 1 Cu at 2.44 Å", "O3": "2 H at 0.97 and 0.98 Å (105° apart)", "O4": "1 C at 1.24 Å", "N1": "1 H at 1.04 Å, 1 N at 1.33 Å and 1 C at 1.35 Å (N–N–C 111°)", "N2": "1 N at 1.33 Å, 1 C at 1.34 Å (N–N–C 107°) and 1 Cu at 1.96 Å", "H1 and H4": "1 C at 1.08 Å", "H2": "1 N at 1.04 Å, facing 1 O at 1.67 Å (N–H···O 159°)", "H3 and H7": "1 O at 0.97 to 0.98 Å, facing 1 O at 1.78 to 1.82 Å (O–H···O 150 to 176°)", "H5 and H6": "1 O at 0.98 to 0.99 Å, facing 1 O at 1.68 to 1.74 Å (O–H···O 161 to 178°)"}, "lowest_mixture_of_other_formulas": [{"formula": "NH4HCO3", "space_group": "Pccn", "share_of_atoms": 0.714, "formation_energy_eV_per_atom": -0.965, "structure_is_from": "the Materials Project"}, {"formula": "C", "share_of_atoms": 0.15}, {"formula": "NH4CH2O2N", "space_group": "Ibam", "share_of_atoms": 0.079, "formation_energy_eV_per_atom": -0.731, "structure_is_from": "the Materials Project"}, {"formula": "N2", "space_group": "P4_2/mnm", "share_of_atoms": 0.029, "formation_energy_eV_per_atom": -0.047, "structure_is_from": "the Materials Project"}, {"formula": "Cu", "share_of_atoms": 0.029}], "energy_above_that_mixture_meV_per_atom": 171}, "measured": ["Measured at 100 K: a = 6.478 Å, b = 21.576 Å, c = 4.894 Å and β = 105.86° (Reinoso et al., Acta Crystallographica E, 2015; COD 2241344). The relaxed volume is 5.3% smaller. In the measured cell, the relaxed fractional coordinates put every atom but H within 0.10 Å of its measured place, and every H within 0.26 Å. A measured place of H is often rough, above all where it was found with X-rays, which hardly see H and put it too near the atom that it is bonded to."], "notes_on_the_results": {"notes": ["DFT reaches this structure both by itself and after a learned potential has taken the relaxation's first steps. No distortion of lower symmetry was looked for, except any that an order of spins or orbitals brings, so the crystal may be unstable against one.", "The lowest orders that were compared lie within 1 meV per magnetic atom of each other, so in this method the crystal would order only below about 10 K, if at all, unless other pairs of spins couple more strongly.", "Its volume ends 5% smaller than in the measured structure from which it began. The calculation leaves out thermal and zero-point expansion.", "The strongest bonds, judged by their lengths, form separate CuC₈O₆N₄H₁₀ and H₂O groups, and the shortest contact between those is O–H at 1.67 Å. That joins two of one kind of part, and not parts of different kinds. Between atoms other than H it is O–O at 2.63 Å.", "The magnetic order is undecided, since the lowest states are too close to rank with confidence.", "The band gap is direct, at Γ. Both edges of the gap belong to the minority spin."]}, "run_times": {"relaxation_and_ground_state": ["The learned potential PET-MAD, first guess at the structure, which DFT may not use (70 atoms): 32 s on 4 vCPUs (AMD EPYC).", "r²SCAN+rVV10 single point, 15 runs: from 9 s (70 atoms, 12 k-points, light settings) to 49 s (140 atoms, 12 k-points, spin-polarised, light settings) on 16 vCPUs (Intel Xeon), summing to 7.1 min.", "r²SCAN+rVV10 relaxation, 5 runs (70 atoms, spin-polarised): from 40 s (20 k-points, 2 steps) to 2.1 min (80 k-points, 2 steps) on 16 vCPUs (Intel Xeon), summing to 7.4 min.", "r²SCAN+rVV10 single point with band energies, 2 runs (70 atoms, 80 k-points, spin-polarised): 86 s (bands at 5 k-points) and 2.3 min (bands at 61 k-points) on 16 vCPUs (Intel Xeon).", "Together these used 4.9 vCPU-hours."]}}